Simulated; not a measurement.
{"step": "CH2CCH* → CH2CC* + H*", "face": "β-Mo₂N(001)", "about": "Part of a network of reactions for the thermal atomic layer deposition of Mo2N on itself. The slab was cut from the crystal at rev-vdW-DF2's lattice (a = 4.244, c = 7.987 Å), and is 10.3 Å thick, with its lowest 67% of atoms held and Mo and N outermost. In rev-vdW-DF2 it had the lowest surface energy of 12 endings with the film's own formula, of 8 low-index faces that aren't polar, each in its smallest cell. In rev-vdW-DF2's tests of this slab with Cl, CO and an adatom, a finer k-mesh than the energies' moved an energy of adsorption by up to 0.03 eV (1.3%), a wider cell (where the site was the same) by 0.01 eV (0.4%), and more held layers by 0.01 eV (0.6%), where the percentages are of those energies' mean size. In rev-vdW-DF2 3.5% of the bulk crystal's phonon modes are imaginary, down to 125i cm⁻¹, so it may distort, though this slab didn't. By that functional's static energies this ending would take up more N wherever the film is stable, so a lone fragment here binds to a face that would probably be partly covered. Vibrations are taken on a rigid slab, so by the reduced mass the stretch of a bond to one of its N, other than H's, can be a quarter or more too low. The film is taken to be this form of the crystal, though it may grow in another, or be amorphous.", "method": "Plane-wave PAW DFT in our DFT code. rev-vdW-DF2 made the structures and vibrations, from starts that learned potentials proposed, and r²SCAN+rVV10, optB88-vdW and RPBE are single points on those structures. optB88-vdW is close kin to rev-vdW-DF2, so their agreement shows little, and RPBE has no dispersion, so it binds large fragments too weakly. A star marks what is adsorbed. Each fragment is alone in its cell on a clean face, where a film that grows is crowded and rough. Energies are electronic, with no zero-point energy unless they say so. The slab is Mo72N36, with its lowest 72 atoms held, in a cell of 1.08 nm² by 25 Å, with a dipole correction. Its k-mesh is 2×2 shifted for structures and 3×3 shifted for energies, which are extrapolated from a Gaussian smearing of 0.2 eV. Each energy had a search for lower electronic states. rev-vdW-DF2's also tested for a magnet, and the other methods have spin only where it found one. Wavenumbers are with the slab held still, so by the reduced mass the stretch of a bond to one of its atoms is too low, by up to about half where that atom is much the lighter. Reactants and products are each at their lowest found, and apart, from runs that aren't among those timed here. Atoms count as bonded within 1.22 times the sum of their covalent radii plus 0.1 Å, and hollows of different stacking aren't told apart.", "search": "The learned potential PET-MAD began 18 scans and 40 guesses with the bonds half made, and refined the lowest, which it also tried at 24 other places. Another learned potential climbed from 32 copies of the lowest tops. DFT tried 3 of the lowest paths, and a lower one may exist. Moves between sites and conformers are taken to be faster than the step. One calculator jumped between all these structures, which is the likely cause of any warning on its trajectory's energy.", "known_errors": ["Against 15 barriers of small molecules on Ru, Rh, Ir and NiAl, derived from measurements (three are those of functionals that match molecular beams, one of them RPBE), the mean absolute error was 0.41 eV (46% of the mean size) in rev-vdW-DF2, 0.50 (55%) in r²SCAN+rVV10, 0.35 (39%) in optB88-vdW and 0.16 (18%) in RPBE. On average rev-vdW-DF2 put the 7 from the gas 0.56 eV (77%) too low, the 5 splittings on the surface 0.29 eV (31%) too low and the 3 recombinations 0.28 eV (22%) too high. In rev-vdW-DF2, 29 differences between them of over 0.2 eV (0.87 on average) were 58% off, and 86% had the right sign. So rev-vdW-DF2 missed our pass mark (0.2 eV and 25%, with differences under 50% off and 85% right in sign). RPBE met it. Trends between faces are barely tested. No measured case had a halogen, a precursor or a large ligand, or was on Mo or a silicide.", "A random 162 steps were searched again on PET-MAD alone, about three times as hard and from another seed. In rev-vdW-DF2 its top was over 0.1 eV lower (about 14% of a typical barrier) in 24, and that much higher in 11. Only 10 of the lower ones were converged saddles that lead to the products, and those were at most 0.5 eV lower.", "As a test of the program alone, VASP made r²SCAN+rVV10 single points on the same structures for 1099 steps of smaller fragments without spin. Its barriers differed from our DFT code's by a mean 0.004 eV (0.6% of their mean size), and by at most 0.03."], "outcome": "The top is a saddle that was converged on DFT's forces, with a negative curvature along its mode. DFT relaxations from its two sides gave the structures before and after it. Those could stop at 0.05 eV/Å, so either may be a shelf and no true minimum.", "top_above_the_reactants_eV": {"rev-vdW-DF2": 0.26, "r²SCAN+rVV10": 0.24, "optB88-vdW": 0.32, "RPBE": 0.28, "range": "0.08 eV, 29% of their mean size (0.08 eV without RPBE)"}, "reaction_energy_eV": {"rev-vdW-DF2": -0.2, "r²SCAN+rVV10": -0.17, "optB88-vdW": -0.1, "RPBE": -0.13, "range": "0.10 eV, 67% of their mean size (0.10 eV without RPBE)", "signs": "agree"}, "rates": {"about": "By transition-state theory, at kT/h over the highest in free energy of the top and the two sides, with no tunnelling, diffusion or count of equivalent paths. Where two fragments meet, a constant is per site, and is to be multiplied by both coverages. The adsorbate's atoms vibrate harmonically on a rigid slab, with imaginary modes and those under 50 cm⁻¹ raised to that, which understates the entropy of what is loosely bound.", "°C": [200, 300, 400], "forward": {"rev-vdW-DF2_zero_point_change_to_the_top_eV": -0.1, "rev-vdW-DF2_prefactor_over_the_top_at_300_°C_per_s": "6.9e+12", "log10_rate_constant_per_s": {"rev-vdW-DF2": [11.1, 11.4, 11.7], "r²SCAN+rVV10": [11.3, 11.6, 11.8], "optB88-vdW": [10.5, 10.9, 11.2], "RPBE": [10.8, 11.2, 11.5], "range": [0.8, 0.7, 0.6], "range_without_RPBE": [0.8, 0.7, 0.6]}}, "backward": {"rev-vdW-DF2_zero_point_change_to_the_top_eV": 0.04, "rev-vdW-DF2_prefactor_over_the_top_at_300_°C_per_s": "6.0e+12", "log10_rate_constant_per_s": {"rev-vdW-DF2": [7.6, 8.5, 9.1], "r²SCAN+rVV10": [8.0, 8.8, 9.4], "optB88-vdW": [7.9, 8.8, 9.4], "RPBE": [8.0, 8.8, 9.4], "range": [0.4, 0.3, 0.3], "range_without_RPBE": [0.4, 0.3, 0.3]}}}, "in_rev-vdW-DF2": {"apart": {"CH2CCH*": "C to 2 Mo (×2); C to 1 Mo", "CH2CC*": "C to 4 Mo; C to 2 Mo; C to 1 Mo", "H*": "H to 4 Mo"}, "along_the_path": {"before": {"eV_against_the_top_on_the_structures_mesh": -0.22, "parting_C1–H2_Å": 1.14, "bonded": "C to 2 Mo (×2); C to 1 Mo"}, "top": {"eV_against_the_top_on_the_structures_mesh": 0.0, "parting_C1–H2_Å": 1.55, "bonded": "C to 4 Mo; H to 1 Mo; C to 2 Mo; C to 1 Mo"}, "after": {"eV_against_the_top_on_the_structures_mesh": -0.31, "parting_C1–H2_Å": 2.47, "bonded": "C to 4 Mo; H to 1 Mo; C to 2 Mo; C to 1 Mo"}}, "at_the_top": {"bonds_to_the_slab_Å": {"C1–Mo(s)": [2.13, 2.14, 2.42, 2.49], "H2–Mo(s)": [1.8], "C3–Mo(s)": [2.18, 2.26], "C4–Mo(s)": [2.31]}, "own_bonds_Å": {"C1–C3": 1.4, "C3–C4": 1.42, "C4–H5": 1.1, "C4–H6": 1.09}, "bader_charge_e": -1.3, "bader_charges_e": {"C1": -0.65, "H2": -0.15, "C3": -0.35, "C4": -0.2, "H5": 0.03, "H6": 0.02}, "work_function_eV": {"clean": 4.15, "with_it": 4.28}, "d_band_centre_of_the_bonded_atoms_when_clean_eV": -0.3, "largest_move_of_a_slab_atom_Å": 0.19, "wavenumbers_cm-1": "754i 212 251 341 365 374 564 601 708 780 840 1018 1075 1366 1418 1602 2990 3084", "structure_Å": "C1 0.00 0.00 0.82; H2 0.91 1.07 1.47; C3 -1.24 -0.13 1.45; C4 -1.92 0.95 2.09; H5 -1.31 1.66 2.66; H6 -2.93 0.80 2.47; Mo(s) 1.19 1.41 -0.27; Mo(s) -1.75 -1.42 -0.23; Mo(s) 1.12 -1.45 -0.26; Mo(s) -1.72 1.38 -0.17"}}, "doubts": ["Some of these results are doubtful; see the notes after them."], "notes_on_the_results": {"doubts": ["CH2CC* had the program's warning on its electronic state: density in vacuum.", "The top had the program's warning on its electronic state: density in vacuum."]}, "run_times": ["a search for a fragment's poses with the learned potential PET-MAD (114 atoms): 530 s on 16 vCPUs (AMD EPYC).", "a search for a step's saddles with the learned potential PET-MAD (114 atoms): 474 s on 16 vCPUs (AMD EPYC).", "rev-vdW-DF2 search for a saddle and its ends in our DFT code, with the learned potential PET-MAD choosing the steps, 2 runs (114 atoms): 518 to 681 s each on 16 vCPUs (AMD EPYC).", "rev-vdW-DF2 relaxation of a slab in our DFT code (108 atoms): 56 s on 16 vCPUs (AMD EPYC).", "rev-vdW-DF2 single point on a slab in our DFT code, with a search for lower electronic states, 3 runs (108 to 114 atoms): 35 to 473 s each on 16 vCPUs (AMD EPYC, Intel Xeon).", "r²SCAN+rVV10 single point on a slab in our DFT code, with a search for lower electronic states, 2 runs (108 to 114 atoms): 332 to 497 s each on 16 vCPUs (Intel Xeon).", "optB88-vdW single point on a slab in our DFT code, with a search for lower electronic states, 2 runs (108 to 114 atoms): 77 to 247 s each on 16 vCPUs (AMD EPYC, Intel Xeon).", "RPBE single point on a slab in our DFT code, with a search for lower electronic states, 2 runs (108 to 114 atoms): 99 to 180 s each on 16 vCPUs (AMD EPYC, Intel Xeon).", "searches for saddles and their ends with a learned potential, and not DFT (114 atoms): 17 s on one shared H100.", "rev-vdW-DF2 force constants of an adsorbate by finite differences in our DFT code (114 atoms): 1,315 s on 16 vCPUs (Intel Xeon)."]}